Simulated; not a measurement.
{"formula": "BaPdAs", "space_group": "P-6m2", "property": "barrier to an atom's migration", "of": {"atom": "Ba", "mechanism": "vacancy", "path": "the easiest that leads in all three directions"}, "method": {"name": "r²SCAN+rVV10 in a supercell, on paths from nudged elastic bands in the learned potential PET-MAD", "program": "The DFT code, with UPET 0.3.1 and ASE 3.30 for the paths", "known_error": ""}, "notes": ["The barrier is the least energy, above the lowest form of one isolated vacancy, at which the hops that were found join into one network in three directions. The energy to make the vacancy, its binding to other defects, and zero-point motion are left out.", "The supercell has 54 atoms and repeats every 12.1 Å, with the crystal's lattice held. The vacancy is neutral, since the crystal is a metal.", "The potential's own figures and the size corrections come from structures that the learned potential PET-MAD relaxed and DFT didn't. The potential was trained on r²SCAN.", "Each energy has its own size correction, for the strain between the defect and its periodic copies, which the potential finds in a cell of 324 atoms.", "The search follows a limited number of forms and hops, and can miss a lower path.", "Fixed settings of the search for hops, unless a run says otherwise: BFGS relaxes the defect's forms to 0.015 eV/Å or for 150 steps, whichever comes first. Each hop is first relaxed halfway along, in up to 5 of the roomiest ways past the atoms in between. Only hops that may bear on a barrier, and a few more, get a band, by one of those ways. Another way gets one only if its middle lies below that band's top, so a lower way can be missed. A band starts with 5 to 9 images between its ends, and has springs of 1 eV/Å² and the improved tangent. FIRE moves it to 0.3 eV/Å or for 25 steps, and then, with its top image climbing and looser limits for the others, to 0.04 eV/Å or for 80 steps. A band that passes a resting place is split there. A top image that hasn't settled is then moved on its own, by BFGS. A hop is given up if its ends relax to other places, if over 0.12 eV/Å is left on its top image, or if an atom jumps over 2.2 Å between images. In a larger cell BFGS relaxes each form and saddle to 0.01 eV/Å or for 110 steps, with a saddle kept from moving along its unstable mode, or along its band if none is found. It counts as lost there if its fastest atom's distance to one of its 4 nearest neighbours changes by over 0.3 Å. Any band still running 120 minutes into the search is stopped, and so is any relaxation at 180 minutes.", "Fixed settings of the denser bands in PET-MAD: up to 12 hops that still have no saddle, and may decide the easiest path or the barrier that was asked for, get such bands from two starts, and keep the lower. Those have 7 to 35 images between their ends, whatever number the run has set, and springs of 5 eV/Å². FIRE moves them whole for up to 250 steps, and only then do their top images climb, by BFGS. They are given up 220 minutes into the search, and in this potential the search's other two limits on time are 180 minutes longer than usual.", "Fixed settings of DFT's correction of a hop: it takes up to 10 quasi-Newton steps, which start from the potential's force constants and move no atom over 0.2 Å. They end once the next is predicted to change the energy by under 0.02 eV, or 0.06 after the last that is allowed, and that change is added. A saddle whose first forces reach 0.15 eV/Å (rms) is also tested by a step off it, if any step is left."], "caution": "Some of these results are doubtful; see the notes after them.", "values": {"barrier_in_all_three_directions_eV": 3.44, "hops_calculated_in_DFT": [{"between": "two Ba sites", "length_Å": 4.74, "direction": "along c", "saddle_above_the_lowest_form_eV": 3.44}], "neighbours_of_the_moving_atom": {"at_the_limiting_saddle": "3 Pd at 2.90 to 3.01 Å and 3 As at 2.97 to 3.23 Å", "nearest_other_atom_there": "Ba at 4.46 Å", "nearest_Pd_there_had_they_not_moved": "2.24 to 3.08 Å", "nearest_Pd_when_it_is_on_its_lattice_site": "6 at 3.45 Å"}, "size_correction_in_the_barrier_eV": 0.12, "by_the_learned_potential_alone": {"barrier_in_all_three_directions_eV": 3.37, "energies_along_the_limiting_hop_without_size_correction_eV": [0.0, 0.19, 0.86, 1.72, 2.62, 3.25, 2.62, 1.69, 0.83, 0.16, 0.0], "limiting_hop_bows_by_Å": 0.7}}, "structure": {"cell": {"a": 4.339, "c": 4.744}, "sites": [["Ba", "1a", 0, 0, 0], ["Pd", "1d", "1/3", "2/3", 0.5], ["As", "1f", "2/3", "1/3", 0.5]], "relaxed_in": "r²SCAN+rVV10", "starting_structure": "a calculated one from the Materials Project"}, "ground_state": {"method": "r²SCAN+rVV10", "program": "dft", "energy_above_hull_meV_per_atom": 0, "magnetic_order": "none"}, "notes_on_the_results": {"notes": ["The path also needs 1 other kind of hop, with a lower saddle, which this calculation left to the potential. Only hops between Ba's own sites were tried, though in an alloy a path through another element's may be lower.", "On the potential's vacancy and saddle, r²SCAN+rVV10 found forces of 0.09 eV/Å (rms). Relaxing them in r²SCAN+rVV10 moved atoms by up to 0.12 Å. That took 1 step for the vacancy and 1 step for the saddle.", "Of 2 candidate hops, the potential has a finished band for each. With no correction for the cell's size, it has the limiting hop's top at 3.25 eV. The lowest hop that this calculation left to the potential is one of 4.34 Å along a, with its top at 1.58 eV.", "The easiest path, which crosses the crystal in the ab plane, takes 1.48 eV, by a calculation that rests partly on structures which only the potential relaxed.", "The potential's own barrier is rough, as any over 3 eV is, since a potential learns few cells that are so squeezed.", "In the supercell the potential has 1.58 eV for the saddle that limits its own easiest path, and on the same structures, with no atom moved, a second potential, PET-OMat, has 1.51 eV."]}, "run_times": {"this_property": ["The learned potential PET-MAD, relaxations and nudged elastic bands for a vacancy's hops, then single points of the smaller cell in PET-OMat (53 atoms, at least 2 paths, minima and saddles relaxed again with 323 atoms): 1.8 min on 16 vCPUs (Intel Xeon).", "The learned potential PET-MAD, finite-difference Hessian to precondition DFT's steps, 2 runs (53 atoms): 24 to 35 s each on 4 vCPUs.", "r²SCAN+rVV10 single point, 4 runs (53 atoms, 50 k-points): 37 s to 2.2 min each on 16 vCPUs (AMD EPYC), summing to 5.2 min.", "Together these used 1.9 vCPU-hours."]}}